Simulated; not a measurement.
{"formula": "La2MgPtO6", "space_group": "P2_1/c", "property": "point defect", "of": {"defect": "Pt vacancy"}, "method": {"name": "HSE06 supercell at one k-point, with the atoms held where r²SCAN left them after a search in PBEsol, and corrected for its size", "program": "VASP 6.6.1, with our DFT code for the band gap and the permittivities, and pydefect 0.10.1 for the correction", "known_error": "This sort of defect wasn't checked systematically, but donors' levels deeper than 0.1 eV were 0.3 eV from measured ones on average, and anion vacancies' 0.5 eV; it binds localised holes less deeply than our study in r²SCAN, by up to 2 eV in the widest gaps."}, "notes": ["Charges from +2 to −4 were calculated, in a supercell of 80 atoms whose images lie 11.2 Å apart. There, at one mean-value k-point, away from Γ, VASP relaxed 40 defect structures with PBEsol, and then, with r²SCAN, the best at each charge that the defect held. A relaxation stops, often at its first step in the second functional, once it is predicted to gain under 4 meV more in the first or 8 meV in the second, and that gain is counted. One that runs out of steps may have up to 50 meV left. The size correction (after Kumagai and Oba) uses a static permittivity of 18.6 to 19.2 by axis.", "At a charge of −2 or above, the vacancy's holes can bond the anions around it in many ways. So further starting structures brought those anions together, or moved one towards the empty site. The most promising new structures, if any, were also relaxed in r²SCAN, and count where it finds them clearly lower. A still lower one isn't ruled out.", "Only the nearest neighbours are listed, so longer bonds may be left out.", "In such a compound of Pt, HSE06's gap may be too wide as well as too narrow, and the levels' depths err with it.", "The remaining notes are on the crystal's structure and ground state.", "In our tests on compounds of Rh, Ir, Pd, Pt or Au with oxygen or a halogen, the gap in r²SCAN was typically 30 to 50% narrower than HSE06's, which may itself be too wide."], "caution": "Some of these results are doubtful; see the notes after them.", "values": {"host_band_gap_eV": 3.9, "stable_charges": null, "transition_levels": [{"charges": "0/-4", "above_valence_band_eV": null, "below_conduction_band_eV": null}]}, "structure": {"cell": {"a": 5.589, "b": 5.642, "c": 9.692, "beta": 125.23}, "sites": [["La", "4e", 0.2589, 0.0414, 0.7498], ["Mg", "2a", 0, 0, 0], ["Pt", "2d", 0.5, 0, 0.5], ["O", "4e", 0.1695, 0.0187, 0.2519], ["O", "4e", 0.2567, 0.7087, 0.0443], ["O", "4e", 0.3372, 0.2129, 0.0446]], "relaxed_in": "r²SCAN", "starting_structure": "a calculated one from the Open Quantum Materials Database"}, "ground_state": {"method": "r²SCAN", "program": "our DFT code", "energy_above_hull_meV_per_atom": 0, "magnetic_order": "none"}, "notes_on_the_results": {"notes": ["VASP then ran HSE06 on four of the defect's structures and on the perfect cell, with the atoms held. Those are the states that were stable in r²SCAN or might become so, and the hybrid hasn't tested any other charge. The valence-band top is the perfect cell's highest level, moved by r²SCAN's step from its k-point to the true top, and the gap of 3.9 eV is HSE06's by our DFT code. These values leave out spin–orbit coupling, which narrows the ground state's gap by 0.09 eV.", "As the Fermi level rises through the gap, the defect's charge seems to go from 0 to −4. (0/−4) isn't settled: at a charge of −1, its hole might trap itself in so polar a crystal, and no distortion that would trap it was calculated. The charge of 0 may not be stable at all, since the state at a charge of −1 may lie lower. No positive state was found to be stable in the gap.", "Counting from the valence-band top, the study from r²SCAN's energies, in the same gap, has (0/−3) unsettled at 0.67 eV; (−3/−4) at 1.09 eV. That study's energy at a charge of −3 isn't plain r²SCAN's, whose self-interaction tends to spread a carrier. The trapped hole's energy is taken from its orbital, as calculated in the same structure without that carrier.", "At a charge of −4, its 6 nearest O (at first 2.02 Å away) move about 0.15 Å outwards. At a charge of 0, one O atom nearby moves 1.7 Å towards the site, and then has 2 O at 1.49 Å.", "At a charge of 0, HSE06 leaves a force of 1.2 eV/Å, net of any in the perfect cell, on an atom, so that state might gain up to some tenths of an eV by relaxing. With self-interaction taken out, the study in r²SCAN traps a hole 1.09 eV from the valence-band top, at a charge of −3. Methods can differ by half an eV or more on such a carrier, even on one structure.", "These further numbers aren't settled. By HSE06's own states, at 0, −2, −3 and −4, (0/−4) lies 0.84 eV above the valence-band top.", "The study in r²SCAN has these doubts, which the hybrid hasn't tested. With the Fermi level at the conduction-band bottom, Mg on Pt's site and a distant vacancy of Mg together cost 2.0 eV less, so there this vacancy may turn into such a pair."]}, "run_times": {"this_property": ["Our DFT code, r²SCAN single point (20 atoms, 36 k-points): 13 s on 4 vCPUs (AMD EPYC).", "Our DFT code, HSE06 single point with band energies (20 atoms, 32 k-points, bands at 1 k-point): 1.9 min on 16 vCPUs (AMD EPYC).", "Our DFT code, r²SCAN single point with band energies (20 atoms, 72 k-points, bands at 4 k-points): 22 s on 4 vCPUs (AMD EPYC).", "Our DFT code, r²SCAN DFPT Γ-point phonons, permittivity and Born charges with their ground state (20 atoms, 75 k-points, further k-points of its own for the field's response): 63 s on 16 vCPUs (AMD EPYC).", "pydefect, finite-size charge corrections, 39 runs: 2 to 5 s each on 4 vCPUs, summing to 91 s.", "Its runs, timed or not, include those on the perfect crystal, and the semilocal search for the defect's structures."]}}